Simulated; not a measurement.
{"formula": "SrCu2O4", "space_group": "I4_1/a", "property": "point defect", "of": {"defect": "Cu vacancy"}, "method": {"name": "r²SCAN supercell at one k-point, searched from several starting structures in PBEsol, corrected for its size, and set against HSE06's band edges", "program": "VASP 6.6.1, with our DFT code for the band edges and the permittivity, and pydefect 0.10.1 for the correction"}, "notes": ["Charges from +3 to −3 were calculated, in a supercell of 70 atoms whose images lie 9.5 Å apart. There, at one mean-value k-point, away from Γ, VASP relaxed 44 defect structures with PBEsol, and then, with r²SCAN, the best at each charge that the defect held. A relaxation stops, often at its first step in the second functional, once it is predicted to gain under 4 meV more in the first or 8 meV in the second, and that gain is counted. One that runs out of steps may have up to 50 meV left. The size correction (after Kumagai and Oba) uses a static permittivity of 9.6 to 14.7 by axis.", "At a charge of −1 or above, the vacancy's holes can bond the anions around it in many ways. So further starting structures brought those anions together, or moved one towards the empty site. The most promising new structures, if any, were also relaxed in r²SCAN, and count where it finds them clearly lower. A still lower one isn't ruled out.", "The remaining notes are on the crystal's structure and ground state.", "In our tests on oxides and fluorides of Cu or Ag that is beyond divalent, the gap in r²SCAN was typically 45 to 65% narrower than HSE06's, which may itself be too wide."], "caution": "Some of these results are doubtful; see the notes after them.", "structure": {"origin_choice": 2, "cell": {"a": 5.954, "c": 9.464}, "sites": [["Sr", "4a", 0, 0.25, 0.125], ["Cu", "8d", 0, 0, 0.5], ["O", "16f", 0.1426, 0.0103, 0.3283]], "relaxed_in": "r²SCAN", "starting_structure": "a calculated one, made by putting other elements into a structure from the Materials Project or the Crystallography Open Database and relaxing it with the learned potential PET-OMat"}, "values": {"host_band_gap_eV": 2.31, "stable_charges": [2, 1, -1], "further_charges_may_be_stable": true, "transition_levels": [{"charges": "+2/+1", "above_valence_band_eV": 0.75, "below_conduction_band_eV": 1.57}, {"charges": "+1/-1", "above_valence_band_eV": 2.05, "below_conduction_band_eV": 0.27}], "formation_energy_with_fermi_level_at_valence_band_top_eV": {"+2": 1.14, "+1": 1.88, "0": 4.0, "-1": 5.98, "-2": 8.95, "-3": 11.56}, "formation_energy_with_fermi_level_in_mid_gap_eV": 3.04, "growth_for_these_energies": {"chemical_potentials_from_elements_at_0_K_eV": {"Cu": -0.58}, "in_equilibrium_with": ["solid CuO from the Materials Project", "solid SrCuO₂ from the Materials Project"]}, "unpaired_electrons": {"+2": 1, "+1": 0, "-1": 0}, "capture_of_a_carrier": {"charge_before": 2, "captures": "electron", "zero_phonon_line_eV": 1.57, "relaxation_energy_eV": 0.14, "mean_phonon_energy_meV": 46, "huang_rhys_factor": 3.0, "classical_barrier_to_nonradiative_capture_eV": 3.6, "emission_peak_if_radiative_eV": 1.43, "emission_width_at_300_K_eV": 0.23}}, "ground_state": {"method": "r²SCAN", "program": "our DFT code", "energy_above_hull_meV_per_atom": 0, "magnetic_order": "none"}, "notes_on_the_results": {"notes": ["Aligned by the mean electrostatic potential, HSE06's valence-band top lies 1.01 eV below r²SCAN's, and its conduction-band bottom 0.33 eV above r²SCAN's, whose gap is 0.97 eV with the supercell's settings. Unless it is said below, a deep level stays put while those edges move, so its depth changes by that edge's shift.", "The level (+1/−1) takes more than one electron at once, but there the charge 0 lies 0.07 eV higher, so near that a negative U isn't shown.", "At a charge of −1, one O atom nearby moves 1.0 Å, and then has 1 O at 1.42 Å. At a charge of +1, one O atom nearby moves 1.0 Å, and then has 1 O at 1.42 Å, while one other O atom moves 0.9 Å, and 4 atoms have between them formed 2 O–O bonds of 1.42 Å. At a charge of +2, with one unpaired electron and 71% of the atoms' spin on four O, its 4 nearest O (at first 1.83 Å away) move by 0.2 to 0.5 Å inwards, and 4 atoms have between them formed 2 O–O bonds of 1.40 Å.", "By these energies the crystal can't form from O₂ at 1000 K and 1 bar (−1.10 eV for O), so the growth that needs the least of that gas is taken, whether or not it is the best.", "At a charge of +2 the defect can capture an electron from the conduction-band bottom, which frees 1.57 eV. The atoms then move, by 1.1 amu^½ Å in mass-weighted distance, and give 0.14 eV to phonons, so the emission peaks at 1.43 eV. Of that relaxation, 0.05 eV is the correction for the cell's size, mostly for the ions' polarisation beyond it. The motion and its forces are only those within the cell. By the forces that set off that motion, the phonons' mean energy is 46 meV, and so the Huang–Rhys factor is 3.0. That makes the band 0.19 eV wide at half its height in the cold, and 0.23 eV at 300 K. The two states' parabolas cross 3.6 eV up, which is the classical barrier to capture without light. Any error in HSE06's gap passes into these energies. Stiff modes rule the phonons' mean energy, so the Huang–Rhys factor is a lower bound. In our tests in GaN, this method's emission peaks were 0.15 to 0.9 eV too low.", "These further numbers aren't settled. At a charge of 0 the search for a trapped electron found one that is bound by 0.24 eV, but only 18% of it lies on its leading atom. The distortion that traps the electron costs 0.14 eV, so that its light would peak at 1.93 eV.", "With the Fermi level at the valence-band top, the formation energy is 3.49 eV at a charge of +3. By these runs that charge is never stable, and in a larger cell the defect may not keep it.", "The size correction reaches 2.0 eV, so the energy at a charge of −3 is less sure. The level (+2/+1) lies inside r²SCAN's own valence band, and would leave the gap if it moved with that edge to HSE06's. Only the nearest neighbours are listed, so longer bonds may be left out."], "on_the_method": {"known_error": "This sort of defect wasn't checked systematically, but donors' levels deeper than 0.1 eV were 0.4 eV from measured ones on average, and anion vacancies' 0.6 eV; formation energies were 0.5 eV off for Schottky and Frenkel pairs, nearly all in halides, and a like calculation of neutral oxygen vacancies was 0.8 eV off."}}, "run_times": {"this_property": ["Our DFT code, r²SCAN single point (14 atoms, 4×4×4 k-mesh): 5 s on 4 vCPUs (Intel Xeon 6975P-C).", "Our DFT code, HSE06 single point with band energies (14 atoms, 5×5×5 k-mesh, bands at 1 k-point): 53 s on 16 vCPUs (Intel Xeon).", "Our DFT code, r²SCAN single point with band energies (14 atoms, 5×5×5 k-mesh, bands at 4 k-points): 5 s on 4 vCPUs (AMD EPYC).", "Our DFT code, r²SCAN DFPT Γ-point phonons, permittivity and Born charges with their ground state (14 atoms, 128 k-points, further k-points of its own for the field's response): 48 s on 16 vCPUs (Intel Xeon).", "pydefect, finite-size charge corrections, 56 runs: 2 to 4 s each on 4 vCPUs, summing to 2.2 min.", "Its runs, timed or not, include those on the perfect crystal, and any on an element, but not those behind its hull of competing phases."]}}